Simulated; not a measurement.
{"formula": "BaVOF4", "space_group": "Fdd2", "property": "infrared spectrum", "method": {"name": "r²SCAN+U (U = 1 eV on V), from the harmonic vibrations at Γ and the Born charges, with those charges from Berry phases, and with the electronic permittivity in HSE06", "program": "dft", "known_error": "In our tests of r²SCAN on 200 measured infrared and Raman lines of 41 crystals, half of the frequencies were within 1.6% and nine in ten within 7%, soft ones worst, but no intensity was compared with a measurement; none of those tests was on a magnet."}, "notes": ["In our tests HSE06's electronic permittivity was 5% below the measured one in MnO, and 7 to 25% below PBEsol+U's in four oxides.", "By symmetry, the optical modes are 21A2, seen in Raman spectra alone; and 20A1 + 20B1 + 20B2, seen in both Raman and infrared spectra.", "Only a few kinds of bond are examined in naming a mode's motion, so it may also stretch others.", "The lines are at their harmonic, transverse frequencies. Stability away from Γ wasn't calculated. Intensities are areas, averaged over directions and for a mole of the formula as it's written. A relative one has the largest as 100, and is null where symmetry forbids the line. Brackets give the direction of the field that is absorbed. Only the main shares of the kinetic energy are given.", "The remaining notes are on the crystal's structure and ground state.", "A real form can lie above another if it is made at high pressure or temperature. DFT can also misrank two forms, as r²SCAN puts rutile above anatase, and hcp Co above bcc.", "In our tests on five chlorides and bromides, the gap in r²SCAN with a U was up to 1.5 eV too narrow. We have tested no fluoride, whose gap may be several eV too narrow.", "r²SCAN+U can choose the wrong magnetic order, or give one to a crystal that really has none.", "A U can give moments to a compound with one d electron that really has none, as it does the metal SrVO₃, and VO₂, whose ions really pair."], "caution": "Some of these results are doubtful; see the notes after them.", "structure": {"cell": {"a": 7.869, "b": 27.661, "c": 7.36}, "sites": [["Ba", "16b", 0.0088, 0.1955, 0], ["V", "16b", -0.002, 0.1729, 0.5045], ["O", "16b", 0.0897, 0.4536, 0.8195], ["F", "16b", 0.0172, 0.1186, 0.6775], ["F", "16b", 0.0888, 0.2811, 0.8347], ["F", "16b", 0.083, 0.1376, 0.3018], ["F", "16b", 0.0861, 0.0493, 0.9205]], "relaxed_in": "r²SCAN+U (U = 1 eV on V)", "starting_structure": "a measured one from the Crystallography Open Database"}, "values": {"infrared_active_lines": 60, "strongest_line_cm-1": 524, "its_intensity_km_per_mol": 367, "total_intensity_km_per_mol": 2286, "highest_polar_longitudinal_frequency_cm-1": 1035, "lines": [{"frequency_cm-1": 31, "symmetry": "B2 (∥ b)", "relative_intensity": 6, "raman_active": true, "kinetic_energy": "Ba 48%, F 46%"}, {"frequency_cm-1": 32, "symmetry": "A1 (∥ c)", "relative_intensity": 0, "raman_active": true, "kinetic_energy": "Ba 55%, F 24%, V 16%"}, {"frequency_cm-1": 41, "symmetry": "B1 (∥ a)", "relative_intensity": 0, "raman_active": true, "kinetic_energy": "Ba 49%, F 34%, V 17%"}, {"frequency_cm-1": 52, "symmetry": "A2", "relative_intensity": null, "raman_active": true, "kinetic_energy": "Ba 73%, F 22%"}, {"frequency_cm-1": 56, "symmetry": "B1 (∥ a)", "relative_intensity": 1, "raman_active": true, "kinetic_energy": "F 47%, O 32%, Ba 17%"}, {"frequency_cm-1": 64, "symmetry": "A2", "relative_intensity": null, "raman_active": true, "kinetic_energy": "Ba 60%, F 19%"}, {"frequency_cm-1": 66, "symmetry": "B2 (∥ b)", "relative_intensity": 0, "raman_active": true, "kinetic_energy": "Ba 73%"}, {"frequency_cm-1": 71, "symmetry": "A2", "relative_intensity": null, "raman_active": true, "kinetic_energy": "Ba 77%"}, {"frequency_cm-1": 74, "symmetry": "A1 (∥ c)", "relative_intensity": 0, "raman_active": true, "kinetic_energy": "F 44%, Ba 33%, O 20%"}, {"frequency_cm-1": 83, "symmetry": "A1 (∥ c)", "relative_intensity": 6, "raman_active": true, "kinetic_energy": "F 46%, Ba 45%"}, {"frequency_cm-1": 83, "symmetry": "B1 (∥ a)", "relative_intensity": 1, "raman_active": true, "kinetic_energy": "F 54%, Ba 29%"}, {"frequency_cm-1": 86, "symmetry": "B2 (∥ b)", "relative_intensity": 5, "raman_active": true, "kinetic_energy": "O 44%, F 34%, Ba 15%"}, {"frequency_cm-1": 96, "symmetry": "A1 (∥ c)", "relative_intensity": 11, "raman_active": true, "kinetic_energy": "Ba 52%, F 29%"}, {"frequency_cm-1": 102, "symmetry": "A2", "relative_intensity": null, "raman_active": true, "kinetic_energy": "F 61%, Ba 17%, V 17%"}, {"frequency_cm-1": 103, "symmetry": "B2 (∥ b)", "relative_intensity": 10, "raman_active": true, "kinetic_energy": "Ba 68%, F 23%"}, {"frequency_cm-1": 114, "symmetry": "A2", "relative_intensity": null, "raman_active": true, "kinetic_energy": "Ba 35%, O 31%, F 23%"}, {"frequency_cm-1": 116, "symmetry": "B1 (∥ a)", "relative_intensity": 15, "raman_active": true, "kinetic_energy": "Ba 62%, F 26%"}, {"frequency_cm-1": 120, "symmetry": "B1 (∥ a)", "relative_intensity": 14, "raman_active": true, "kinetic_energy": "Ba 51%, F 26%"}, {"frequency_cm-1": 125, "symmetry": "A1 (∥ c)", "relative_intensity": 1, "raman_active": true, "kinetic_energy": "Ba 38%, F 37%"}, {"frequency_cm-1": 126, "symmetry": "B2 (∥ b)", "relative_intensity": 7, "raman_active": true, "kinetic_energy": "F 30%, O 26%, Ba 23%"}, {"frequency_cm-1": 137, "symmetry": "A2", "relative_intensity": null, "raman_active": true, "kinetic_energy": "V 34%, F 30%, Ba 18%"}, {"frequency_cm-1": 144, "symmetry": "B1 (∥ a)", "relative_intensity": 0, "raman_active": true, "kinetic_energy": "F 64%, Ba 29%"}, {"frequency_cm-1": 153, "symmetry": "A1 (∥ c)", "relative_intensity": 15, "raman_active": true, "kinetic_energy": "F 74%"}, {"frequency_cm-1": 153, "symmetry": "B1 (∥ a)", "relative_intensity": 1, "raman_active": true, "kinetic_energy": "F 69%, O 27%"}, {"frequency_cm-1": 159, "symmetry": "B2 (∥ b)", "relative_intensity": 0, "raman_active": true, "kinetic_energy": "F 51%, V 26%, Ba 15%"}, {"frequency_cm-1": 160, "symmetry": "A1 (∥ c)", "relative_intensity": 0, "raman_active": true, "kinetic_energy": "F 81%, O 19%"}, {"frequency_cm-1": 163, "symmetry": "A2", "relative_intensity": null, "raman_active": true, "kinetic_energy": "F 57%, V 23%"}, {"frequency_cm-1": 174, "symmetry": "B1 (∥ a)", "relative_intensity": 0, "raman_active": true, "kinetic_energy": "F 70%, V 23%"}, {"frequency_cm-1": 174, "symmetry": "A1 (∥ c)", "relative_intensity": 3, "raman_active": true, "kinetic_energy": "F 68%, V 22%"}, {"frequency_cm-1": 184, "symmetry": "B2 (∥ b)", "relative_intensity": 0, "raman_active": true, "kinetic_energy": "F 62%, O 24%"}, {"frequency_cm-1": 191, "symmetry": "A2", "relative_intensity": null, "raman_active": true, "kinetic_energy": "F 68%, O 18%"}, {"frequency_cm-1": 193, "symmetry": "A1 (∥ c)", "relative_intensity": 0, "raman_active": true, "kinetic_energy": "F 91%"}, {"frequency_cm-1": 193, "symmetry": "B1 (∥ a)", "relative_intensity": 0, "raman_active": true, "kinetic_energy": "F 92%"}, {"frequency_cm-1": 198, "symmetry": "B2 (∥ b)", "relative_intensity": 1, "raman_active": true, "kinetic_energy": "F 84%"}, {"frequency_cm-1": 202, "symmetry": "B1 (∥ a)", "relative_intensity": 10, "raman_active": true, "kinetic_energy": "F 52%, V 29%, O 18%"}, {"frequency_cm-1": 204, "symmetry": "A2", "relative_intensity": null, "raman_active": true, "kinetic_energy": "F 88%"}, {"frequency_cm-1": 205, "symmetry": "A2", "relative_intensity": null, "raman_active": true, "kinetic_energy": "F 72%, O 20%"}, {"frequency_cm-1": 207, "symmetry": "B2 (∥ b)", "relative_intensity": 1, "raman_active": true, "kinetic_energy": "F 88%"}, {"frequency_cm-1": 209, "symmetry": "A1 (∥ c)", "relative_intensity": 2, "raman_active": true, "kinetic_energy": "F 45%, V 29%, O 26%"}, {"frequency_cm-1": 219, "symmetry": "B2 (∥ b)", "relative_intensity": 3, "raman_active": true, "kinetic_energy": "F 87%"}, {"frequency_cm-1": 223, "symmetry": "A2", "relative_intensity": null, "raman_active": true, "kinetic_energy": "F 86%"}, {"frequency_cm-1": 252, "symmetry": "A1 (∥ c)", "relative_intensity": 9, "raman_active": true, "kinetic_energy": "F 72%, V 16%"}, {"frequency_cm-1": 257, "symmetry": "B1 (∥ a)", "relative_intensity": 14, "raman_active": true, "kinetic_energy": "F 72%, V 19%"}, {"frequency_cm-1": 271, "symmetry": "B2 (∥ b)", "relative_intensity": 5, "raman_active": true, "kinetic_energy": "F 71%"}, {"frequency_cm-1": 273, "symmetry": "A1 (∥ c)", "relative_intensity": 0, "raman_active": true, "kinetic_energy": "F 64%, O 35%"}, {"frequency_cm-1": 273, "symmetry": "B1 (∥ a)", "relative_intensity": 2, "raman_active": true, "kinetic_energy": "F 63%, O 34%"}, {"frequency_cm-1": 285, "symmetry": "A2", "relative_intensity": null, "raman_active": true, "kinetic_energy": "F 76%"}, {"frequency_cm-1": 296, "symmetry": "B1 (∥ a)", "relative_intensity": 0, "raman_active": true, "kinetic_energy": "F 96%"}, {"frequency_cm-1": 299, "symmetry": "A1 (∥ c)", "relative_intensity": 0, "raman_active": true, "kinetic_energy": "F 95%"}, {"frequency_cm-1": 306, "symmetry": "A2", "relative_intensity": null, "raman_active": true, "kinetic_energy": "F 90%"}, {"frequency_cm-1": 314, "symmetry": "B2 (∥ b)", "relative_intensity": 2, "raman_active": true, "kinetic_energy": "F 86%"}, {"frequency_cm-1": 323, "symmetry": "B2 (∥ b)", "relative_intensity": 7, "raman_active": true, "kinetic_energy": "F 52%, O 27%, V 20%"}, {"frequency_cm-1": 327, "symmetry": "B2 (∥ b)", "relative_intensity": 2, "raman_active": true, "kinetic_energy": "F 84%"}, {"frequency_cm-1": 329, "symmetry": "B1 (∥ a)", "relative_intensity": 1, "raman_active": true, "kinetic_energy": "F 53%, O 26%, V 20%"}, {"frequency_cm-1": 329, "symmetry": "A2", "relative_intensity": null, "raman_active": true, "kinetic_energy": "F 68%, O 20%"}, {"frequency_cm-1": 331, "symmetry": "A2", "relative_intensity": null, "raman_active": true, "kinetic_energy": "F 69%, V 17%"}, {"frequency_cm-1": 332, "symmetry": "A1 (∥ c)", "relative_intensity": 15, "raman_active": true, "kinetic_energy": "F 54%, O 25%, V 22%"}, {"frequency_cm-1": 344, "symmetry": "A2", "relative_intensity": null, "raman_active": true, "kinetic_energy": "F 53%, O 38%"}, {"frequency_cm-1": 347, "symmetry": "B2 (∥ b)", "relative_intensity": 14, "raman_active": true, "kinetic_energy": "F 56%, O 31%"}, {"frequency_cm-1": 350, "symmetry": "A1 (∥ c)", "relative_intensity": 0, "raman_active": true, "kinetic_energy": "F 55%, O 32%"}, {"frequency_cm-1": 360, "symmetry": "B1 (∥ a)", "relative_intensity": 0, "raman_active": true, "kinetic_energy": "F 62%, O 31%"}, {"frequency_cm-1": 422, "symmetry": "B1 (∥ a)", "relative_intensity": 0, "raman_active": true, "kinetic_energy": "F 94%", "motion": "stretches V–F"}, {"frequency_cm-1": 426, "symmetry": "A1 (∥ c)", "relative_intensity": 8, "raman_active": true, "kinetic_energy": "F 90%", "motion": "stretches V–F"}, {"frequency_cm-1": 433, "symmetry": "B2 (∥ b)", "relative_intensity": 2, "raman_active": true, "kinetic_energy": "F 98%", "motion": "stretches V–F"}, {"frequency_cm-1": 439, "symmetry": "A2", "relative_intensity": null, "raman_active": true, "kinetic_energy": "F 98%", "motion": "stretches V–F"}, {"frequency_cm-1": 482, "symmetry": "B1 (∥ a)", "relative_intensity": 10, "raman_active": true, "kinetic_energy": "F 72%, V 26%", "motion": "stretches V–F"}, {"frequency_cm-1": 484, "symmetry": "A1 (∥ c)", "relative_intensity": 24, "raman_active": true, "kinetic_energy": "F 77%, V 20%", "motion": "stretches V–F"}, {"frequency_cm-1": 495, "symmetry": "B2 (∥ b)", "relative_intensity": 13, "raman_active": true, "kinetic_energy": "F 70%, V 30%", "motion": "stretches V–F"}, {"frequency_cm-1": 503, "symmetry": "A2", "relative_intensity": null, "raman_active": true, "kinetic_energy": "F 69%, V 31%", "motion": "stretches V–F"}, {"frequency_cm-1": 508, "symmetry": "B2 (∥ b)", "relative_intensity": 83, "raman_active": true, "kinetic_energy": "F 59%, V 40%", "motion": "stretches V–F"}, {"frequency_cm-1": 524, "symmetry": "A1 (∥ c)", "relative_intensity": 100, "raman_active": true, "kinetic_energy": "F 67%, V 32%", "motion": "stretches V–F"}, {"frequency_cm-1": 526, "symmetry": "B1 (∥ a)", "relative_intensity": 6, "raman_active": true, "kinetic_energy": "F 64%, V 35%", "motion": "stretches V–F"}, {"frequency_cm-1": 531, "symmetry": "A2", "relative_intensity": null, "raman_active": true, "kinetic_energy": "F 76%, V 23%", "motion": "stretches V–F"}, {"frequency_cm-1": 533, "symmetry": "A1 (∥ c)", "relative_intensity": 0, "raman_active": true, "kinetic_energy": "F 60%, V 40%", "motion": "stretches V–F"}, {"frequency_cm-1": 537, "symmetry": "B2 (∥ b)", "relative_intensity": 2, "raman_active": true, "kinetic_energy": "F 78%, V 21%", "motion": "stretches V–F"}, {"frequency_cm-1": 537, "symmetry": "B1 (∥ a)", "relative_intensity": 47, "raman_active": true, "kinetic_energy": "F 63%, V 36%", "motion": "stretches V–F"}, {"frequency_cm-1": 580, "symmetry": "A2", "relative_intensity": null, "raman_active": true, "kinetic_energy": "F 62%, V 36%", "motion": "stretches V–F"}, {"frequency_cm-1": 987, "symmetry": "B2 (∥ b)", "relative_intensity": 37, "raman_active": true, "kinetic_energy": "O 76%, V 23%", "motion": "stretches V–O"}, {"frequency_cm-1": 1000, "symmetry": "B1 (∥ a)", "relative_intensity": 89, "raman_active": true, "kinetic_energy": "O 76%, V 23%", "motion": "stretches V–O"}, {"frequency_cm-1": 1009, "symmetry": "A1 (∥ c)", "relative_intensity": 10, "raman_active": true, "kinetic_energy": "O 76%, V 23%", "motion": "stretches V–O"}, {"frequency_cm-1": 1011, "symmetry": "A2", "relative_intensity": null, "raman_active": true, "kinetic_energy": "O 76%, V 23%", "motion": "stretches V–O"}]}, "ground_state": {"method": "r²SCAN+U", "program": "dft", "energy_above_hull_meV_per_atom": 15, "magnetic_order": "ferromagnetic", "kind_of_order_is_decided_in_this_method": false}, "notes_on_the_results": {"notes": ["The second strongest line, at 1000 cm⁻¹, is 89% as strong as the strongest, so a small error could make them change places.", "The Born charges, as means over directions and each element's atoms, are 2.76 for Ba, 3.41 for V, −1.39 for O and −1.20 for F. A line's dipole needn't follow from the mean Born charges, since their principal values run from −2.33 to −0.84 for O and from −1.94 to −0.68 for F.", "The remaining notes are on the crystal's structure and ground state.", "The crystal lies 15 meV per atom above another structure of this formula, one built by analogy with a form of BaTiOF₄, in space group Pca2_1.", "The magnetic order is undecided, since the lowest states are too close to rank with confidence."]}, "run_times": {"this_property": ["r²SCAN+U finite-difference Γ-point phonons with their ground state (28 atoms, 40 k-points, spin-polarised): 9.6 min on 16 vCPUs (AMD EPYC).", "r²SCAN+U single point with Berry-phase polarisation, 43 runs (28 atoms, 6×6×6 k-mesh, spin-polarised): 57 s to 3.1 min each on 16 vCPUs (AMD EPYC), summing to 91 min.", "HSE06 single point (28 atoms, 15 k-points, spin-polarised): 4.7 min on 16 vCPUs (AMD EPYC).", "HSE06 DFPT permittivity and Born charges with their ground state (28 atoms, 15 k-points, further k-points of its own for the field's response, spin-polarised): 6.3 min on 32 vCPUs (AMD EPYC).", "Together these used 31 vCPU-hours."]}}